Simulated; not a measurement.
{"formula": "Ho2O2(SO4)", "space_group": "C2/c", "property": "electronic permittivity and Born charges", "method": {"name": "HSE06 perturbation theory, with the ions held, on the structure from r²SCAN", "program": "our DFT code", "known_error": "In our tests of HSE06 on 19 crystals without moments, the electronic permittivity was typically 2% from the measured one, and at worst 35% too low, but no tested crystal had 4f in the core."}, "notes": ["The indices and the reflectance, at normal incidence, hold well below the gap and above the vibrations, and the polarisability is by Clausius and Mossotti's relation. A single permittivity is a mean over directions, and the single index and the reflectance follow from the mean electronic permittivity. The principal indices are listed lowest first, and the birefringence is their spread.", "Tensors have x along a and y in the plane of a and b, and a Born tensor is that of the atom at its site's listed position, with a row for each direction of the field. An element's sites are numbered in the structure's order.", "The structure's stability wasn't tested in HSE06.", "The remaining notes are on the crystal's structure and ground state.", "Ho is calculated as trivalent, with its 4f electrons held in the core, so their moment and levels are left out. Its PAW file is pslibrary's, regenerated with an added f projector that was set by agreement with VASP.", "The gap in r²SCAN is usually too narrow, but the 4f levels that are left out, above all Pr's and Tb's, can really lie inside a wide gap, and make the real one narrower still."], "values": {"electronic_permittivity": 3.39, "refractive_index": 1.84, "principal_refractive_indices": [1.793, 1.863, 1.866], "birefringence": 0.073, "reflectance_below_the_gap": 0.088, "electronic_polarisability_Å3_per_formula_unit": 11.0, "electronic_permittivity_tensor": [[3.24, 0, -0.07], [0, 3.48, 0], [-0.07, 0, 3.45]], "born_charges_e": [{"site": "Ho", "mean": 3.82, "tensor": [[3.47, -0.04, -0.15], [-0.05, 4.02, -0.22], [-0.16, 0, 3.96]]}, {"site": "S", "mean": 3.9, "tensor": [[3.89, 0, 0.01], [0, 3.91, 0], [0.04, 0, 3.9]]}, {"site": "O1", "mean": -1.71, "tensor": [[-1.6, -0.23, 0.13], [-0.22, -1.61, 0.67], [0.12, 0.72, -1.93]]}, {"site": "O2", "mean": -1.67, "tensor": [[-2.01, 0.66, -0.25], [0.6, -1.61, 0.23], [-0.25, 0.24, -1.4]]}, {"site": "O3", "mean": -2.38, "tensor": [[-1.81, -0.1, 0.28], [-0.06, -2.75, -0.1], [0.27, 0, -2.59]]}]}, "structure": {"cell": {"a": 13.266, "b": 4.13, "c": 7.959, "beta": 108.04}, "sites": [["Ho", "8f", 0.1718, 0.0098, 0.0847], ["S", "4e", 0, 0.4449, 0.25], ["O", "8f", 0.0003, 0.2313, 0.4007], ["O", "8f", 0.0957, 0.3537, 0.7989], ["O", "8f", 0.245, 0.4801, 0.6229]], "relaxed_in": "r²SCAN", "starting_structure": "a calculated one from the Open Quantum Materials Database"}, "ground_state": {"method": "r²SCAN", "program": "our DFT code", "energy_above_hull_meV_per_atom": 0, "magnetic_order_without_4f_moments": "none"}, "run_times": {"this_property": ["Our DFT code, HSE06 single point (18 atoms, 16 k-points): 21 s on 16 vCPUs (Intel Xeon).", "Our DFT code, HSE06 DFPT permittivity and Born charges with their ground state (18 atoms, 16 k-points): 3.4 min on 16 vCPUs (Intel Xeon).", "Together these used 60 vCPU-minutes."]}}